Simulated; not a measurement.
{"formula": "RbCe2Br8", "space_group": "P-1", "property": "electric field gradients and quadrupole couplings", "method": {"name": "r²SCAN+U (U = 1 eV on Ce)", "program": "dft", "known_error": "In our tests on 74 crystals, none a known magnet or with a U, 83 quadrupole couplings lay typically 10% from the measured ones, but small ones can be far off, and in four salts with nearly degenerate d orbitals Fe's Mössbauer splittings were mostly 1.6 to 3 times too large."}, "notes": ["The gradients are for atoms at rest. Vzz is the tensor's principal value of largest size. A coupling is the size of eQVzz/h, for the isotope's tabulated quadrupole moment Q (Stone, IAEA, INDC(NDS)-0833, 2021). A site's number counts its element's sites in the structure's order.", "Spin–orbit coupling is left out, which can move the gradients at and beside Ce. In our tests it moved some heavy elements' by next to nothing, and Bi's in Bi₂Se₃ by over half.", "The gradients are those of the magnetic state, whose order, uneven filling of the orbitals or slight distortion can give a site a gradient or an asymmetry that the structure's symmetry forbids. Where it makes a site's atoms differ, the largest is given. An NQR line leaves out the hyperfine field of that order, which would split it.", "The remaining notes are on the crystal's structure and ground state.", "r²SCAN+U can choose the wrong magnetic order, or give one to a crystal that really has none."], "caution": "Some of these results are doubtful; see the notes after them.", "structure": {"cell": {"a": 7.177, "b": 7.236, "c": 8.705, "alpha": 82.14, "beta": 73.81, "gamma": 77.93}, "sites": [["Rb", "1a", 0, 0, 0], ["Ce", "2i", 0.3209, 0.3078, 0.4424], ["Br", "2i", 0.0767, 0.6572, 0.3332], ["Br", "2i", 0.2762, 0.928, 0.6045], ["Br", "2i", 0.3172, 0.1752, 0.1629], ["Br", "2i", 0.4009, 0.4308, 0.7186]], "relaxed_in": "r²SCAN+U (U = 1 eV on Ce)", "starting_structure": "a guess, made by putting other elements into another crystal's structure, and relaxing or resizing it with learned potentials"}, "values": {"sites": {"Rb": {"Vzz_1e21_V_per_m2": -2.91, "asymmetry": 0.8, "isotope": "87Rb", "quadrupole_coupling_size_MHz": 9.41, "highest_NQR_line_MHz": 5.18}, "Ce": {"Vzz_1e21_V_per_m2": null}, "Br1": {"Vzz_1e21_V_per_m2": -10.2, "asymmetry": 0.77, "Vzz_axis": "at 87° to its shortest bond (to Ce)", "isotope": "79Br", "quadrupole_coupling_size_MHz": 76.4, "highest_NQR_line_MHz": 41.8}, "Br2": {"Vzz_1e21_V_per_m2": 8.05, "asymmetry": 0.72, "Vzz_axis": "at 37° to its shortest bond (to Ce)", "isotope": "79Br", "quadrupole_coupling_size_MHz": 60.1, "highest_NQR_line_MHz": 32.5}, "Br3": {"Vzz_1e21_V_per_m2": 8.34, "asymmetry": 0.54, "Vzz_axis": "towards a neighbouring Ce", "isotope": "79Br", "quadrupole_coupling_size_MHz": 62.3, "highest_NQR_line_MHz": 32.6}, "Br4": {"Vzz_1e21_V_per_m2": -12.1, "asymmetry": 0.45, "Vzz_axis": "at 88° to its shortest bond (to Ce)", "isotope": "79Br", "quadrupole_coupling_size_MHz": 90.3, "highest_NQR_line_MHz": 46.7}}}, "ground_state": {"method": "r²SCAN+U", "program": "dft", "energy_above_hull_meV_per_atom": 49, "magnetic_order": "ferromagnetic", "kind_of_order_is_decided_in_this_method": false}, "notes_on_the_results": {"notes": ["In 10²¹ V/m², Vzz comes out as −5.91 (asymmetry 0.20) at Ce. That isn't given as a value, since the f shell may be partly filled, and this calculation can't be relied on for which of its orbitals are filled.", "By Löwdin's projections, Br1's p orbital along the axis of Vzz holds 1.87 electrons, and the two across it 1.76 each on average; Br3's p orbital along the axis of Vzz holds 1.72 electrons, and the two across it 1.85 each on average; Br4's p orbital along the axis of Vzz holds 1.86 electrons, and the two across it 1.74 each on average. These counts move charge from anions to cations, so they compare only between sites with like neighbours, and to about 0.03 electron. In our tests an imbalance of under 0.2 electron followed the gradient poorly.", "At Rb, a coarser mesh of k-points may change the gradient by up to a quarter, or by 0.04 × 10²¹ V/m² where it is small.", "Where the asymmetry is near 1, Vzz's sign and axis say little.", "The remaining notes are on the crystal's structure and ground state.", "The crystal's relaxation moved far from the starting structure.", "The crystal's relaxation began in space group C2/m with 11 atoms in the primitive cell, and didn't keep that symmetry.", "The magnetic order is undecided, since the lowest states are too close to rank with confidence.", "An earlier run with moments ended about 12 meV per atom below the ground state that is given, in a state of the electrons that the final runs didn't find again. So the crystal's energy is probably too high by about that, and the differences between its magnetic orders are in doubt.", "The electrons with a U may settle in several states, and this is the lowest that a search found in this cell. An order of f orbitals can distort a crystal far more here than it really does.", "The ground state's Fermi level lies less than 0.1 eV above a gap of about 0.5 eV, with 1 electron between them for every 11 atoms, and less than 0.1 eV below a gap of about 1.0 eV, with 1 hole between them for every 11 atoms.", "The crystal comes out as a metal with its U, which suits insulators: a U favours moments, and an order of charges or orbitals that would open a gap can be missed."]}, "run_times": {"this_property": ["r²SCAN+U single point with electric field gradients, 2 runs (11 atoms, spin-polarised): 2.7 min (245 k-points) and 6.0 min (480 k-points) on 16 vCPUs (Intel Xeon).", "r²SCAN+U single point (11 atoms, 280 k-points, spin-polarised): 3.7 min on 16 vCPUs (Intel Xeon).", "Together these used 3.3 vCPU-hours."]}}